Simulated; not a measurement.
{"formula": "SrIrCu3", "space_group": "Cmcm", "property": "Mössbauer parameters", "of": {"nucleus": "193Ir"}, "method": {"name": "r²SCAN", "program": "dft", "known_error": "These runs use's own PAW data, which differ from the ground state's."}, "notes": ["Spin–orbit coupling is left out, which can move the gradients at and beside Ir. In our tests it moved some heavy elements' by next to nothing, and Bi's in Bi₂Se₃ by over half."], "values": {"sites": {"Ir": {"isomer_shift_mm_per_s": 1.34, "quadrupole_splitting_mm_per_s": -1.33, "Vzz_1e21_V_per_m2": -8.08, "asymmetry": 0.63, "Vzz_axis": "at 58° to its shortest bond (to Ir)"}}}, "structure": {"cell": {"a": 5.666, "b": 12.092, "c": 4.978}, "sites": [["Sr", "4c", 0, 0.398, 0.25], ["Ir", "4a", 0, 0, 0], ["Cu", "4c", 0, 0.8086, 0.25], ["Cu", "8g", 0.2155, 0.1587, 0.25]], "relaxed_in": "r²SCAN", "starting_structure": "a calculated one from the Alexandria database"}, "ground_state": {"method": "r²SCAN", "program": "dft", "energy_above_hull_meV_per_atom": 120, "magnetic_order": "none"}, "notes_on_the_results": {"notes": ["The parameters are for atoms at rest. Velocities are for the γ ray of 73 keV. The splitting has the sign of eQVzz, for the ground level's tabulated quadrupole moment Q of +751 mb (Stone, IAEA, INDC(NDS)-0833, 2021).", "At Ir, a coarser mesh of k-points changes the quadrupole splitting by 0.10 mm/s.", "By Löwdin's projections in the DFT code, Ir's d orbitals hold 8.12 electrons, and dxy + dx²−y² − (dxz + dyz)/2 − dz² is +0.08, with z along the axis of Vzz. These counts move charge from anions to cations, so they compare only between sites with like neighbours, and to about 0.03 electron. A positive imbalance makes Vzz more positive, but uneven p orbitals, which aren't counted, often outweigh it.", "The isomer shift is against Ir metal, from the density at the nucleus by a straight line that is fitted to the measured shifts of 7 sites. So few sites make the known error itself unsure, and five of them are complex ions, which we calculated in salts of our own choice."]}, "run_times": {"this_property": ["r²SCAN single point with electric field gradients (10 atoms, 2,400 k-points): 53 s on 16 vCPUs (Intel Xeon).", "r²SCAN single point with electric field gradients on a coarser k-mesh as a check (10 atoms, 1,152 k-points): 66 s on 4 vCPUs (Intel Xeon).", "r²SCAN single point (10 atoms, 504 k-points): 68 s on 4 vCPUs (Intel Xeon).", "Together these used 23 vCPU-minutes."]}}